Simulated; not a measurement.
{"formula": "Hf2Rh", "space_group": "Fd-3m", "property": "phonon spectrum", "method": {"name": "harmonic phonons by finite displacements in r²SCAN", "program": "Our DFT code for the forces and phonopy 4.13 for the interpolation, with our own scripts for the force constants and sums", "known_error": "In our tests of r²SCAN, 11 of 136 crystals with a measured structure had an imaginary mode, and in 7 crystals whose lowest mode was at 20i to 73i cm⁻¹, VASP's lay within 9 cm⁻¹ of it."}, "notes": ["The force constants are from frozen waves at 3 distinct wavevectors, on a superlattice that is at least 17 Å across. The softest waves were calculated again with more k-points.", "The electrons are smeared by 0.15 eV, which weakens any anomaly that comes from the Fermi surface.", "The zone's boundary is listed only where a wave doubles the cell.", "In a metal an imaginary mode can depend on the functional: in our test on a compound without moments, one of about 70i cm⁻¹ in r²SCAN was a real 75 in PBEsol.", "The k-points can move a metal's low modes far: in our tests a denser mesh raised one by half in one metal, and made a large imaginary one real in another.", "The dispersion's lines are in the reciprocal axes of the conventional cell, and run from Γ up to the wave that doubles the primitive cell. A point with * is interpolated, which is least sure for the lowest branches, and can make a real mode imaginary.", "A negative frequency is an imaginary one.", "The values leave out spin–orbit coupling."], "caution": "Some of these results are doubtful; see the notes after them.", "values": {"has_imaginary_modes": true, "most_imaginary_frequency_cm-1": -22, "most_imaginary_at": "X", "highest_frequency_cm-1": 167, "optical_frequencies_at_gamma_cm-1": [6, 6, 6, 42, 54, 54, 78, 78, 78, 80, 80, 80, 86, 86, 86, 86, 86, 92, 92, 92, 104, 104, 104, 109, 109, 110, 110, 110, 117, 117, 117, 118, 118, 118, 126, 126, 126, 126, 126, 126, 128, 128, 128, 136, 136, 137, 137, 137, 139, 139, 143, 149, 149, 149, 149, 149, 149, 149, 149, 150, 150, 150, 150, 156, 156, 156, 158, 158, 158], "frequencies_at_zone_boundary_cm-1": {"X": [-22, -22, 45, 45, 48, 48, 59, 59, 63, 63, 71, 71, 83, 83, 84, 84, 89, 89, 90, 90, 90, 90, 101, 101, 103, 103, 103, 103, 106, 106, 109, 109, 115, 115, 115, 115, 116, 116, 123, 123, 123, 123, 125, 125, 130, 130, 131, 131, 134, 134, 136, 136, 137, 137, 139, 139, 141, 141, 146, 146, 149, 149, 152, 152, 153, 153, 161, 161, 166, 166, 167, 167], "L": [-5, -5, 41, 42, 42, 47, 47, 55, 73, 75, 79, 79, 79, 79, 81, 85, 85, 87, 90, 90, 90, 93, 99, 99, 100, 100, 103, 103, 104, 110, 111, 111, 113, 117, 120, 120, 121, 121, 121, 121, 124, 126, 126, 127, 127, 127, 128, 135, 136, 136, 136, 138, 138, 139, 140, 140, 141, 147, 149, 151, 151, 152, 152, 154, 154, 156, 156, 156, 158, 165, 165, 166]}, "dispersion_cm-1": {"(ζ, 0, 0)": {"ζ = 0": [0, 0, 0, 6, 6, 6, 42, 54, 54, 78, 78, 78, 80, 80, 80, 86, 86, 86, 86, 86, 92, 92, 92, 104, 104, 104, 109, 109, 110, 110, 110, 117, 117, 117, 118, 118, 118, 126, 126, 126, 126, 126, 126, 128, 128, 128, 136, 136, 137, 137, 137, 139, 139, 143, 149, 149, 149, 149, 149, 149, 149, 149, 150, 150, 150, 150, 156, 156, 156, 158, 158, 158], "ζ = 1/2*": [-12, -12, 27, 27, 30, 46, 54, 56, 61, 73, 73, 75, 80, 80, 81, 85, 85, 85, 85, 86, 93, 93, 95, 104, 104, 104, 107, 107, 108, 108, 115, 115, 115, 118, 118, 119, 122, 122, 122, 122, 124, 126, 127, 128, 128, 128, 131, 131, 132, 135, 137, 137, 137, 139, 142, 144, 145, 145, 148, 148, 149, 149, 151, 152, 152, 155, 158, 158, 161, 162, 164, 164], "ζ = 1": [-22, -22, 45, 45, 48, 48, 59, 59, 63, 63, 71, 71, 83, 83, 84, 84, 89, 89, 90, 90, 90, 90, 101, 101, 103, 103, 103, 103, 106, 106, 109, 109, 115, 115, 115, 115, 116, 116, 123, 123, 123, 123, 125, 125, 130, 130, 131, 131, 134, 134, 136, 136, 137, 137, 139, 139, 141, 141, 146, 146, 149, 149, 152, 152, 153, 153, 161, 161, 166, 166, 167, 167]}, "(ζ, ζ, 0)": {"ζ = 0": [0, 0, 0, 6, 6, 6, 42, 54, 54, 78, 78, 78, 80, 80, 80, 86, 86, 86, 86, 86, 92, 92, 92, 104, 104, 104, 109, 109, 110, 110, 110, 117, 117, 117, 118, 118, 118, 126, 126, 126, 126, 126, 126, 128, 128, 128, 136, 136, 137, 137, 137, 139, 139, 143, 149, 149, 149, 149, 149, 149, 149, 149, 150, 150, 150, 150, 156, 156, 156, 158, 158, 158], "ζ = 1/2*": [-12, -8, 37, 38, 40, 48, 54, 58, 67, 71, 73, 77, 78, 79, 81, 82, 85, 87, 89, 92, 94, 95, 99, 101, 102, 103, 104, 104, 107, 108, 110, 112, 116, 116, 118, 118, 120, 121, 121, 123, 123, 125, 125, 125, 127, 129, 131, 132, 135, 135, 136, 137, 137, 138, 140, 140, 144, 145, 146, 147, 150, 151, 151, 153, 154, 157, 158, 160, 162, 163, 163, 165], "ζ = 1": [-22, -22, 45, 45, 48, 48, 59, 59, 63, 63, 71, 71, 83, 83, 84, 84, 89, 89, 90, 90, 90, 90, 101, 101, 103, 103, 103, 103, 106, 106, 109, 109, 115, 115, 115, 115, 116, 116, 123, 123, 123, 123, 125, 125, 130, 130, 131, 131, 134, 134, 136, 136, 137, 137, 139, 139, 141, 141, 146, 146, 149, 149, 152, 152, 153, 153, 161, 161, 166, 166, 167, 167]}, "(ζ, ζ, ζ)": {"ζ = 0": [0, 0, 0, 6, 6, 6, 42, 54, 54, 78, 78, 78, 80, 80, 80, 86, 86, 86, 86, 86, 92, 92, 92, 104, 104, 104, 109, 109, 110, 110, 110, 117, 117, 117, 118, 118, 118, 126, 126, 126, 126, 126, 126, 128, 128, 128, 136, 136, 137, 137, 137, 139, 139, 143, 149, 149, 149, 149, 149, 149, 149, 149, 150, 150, 150, 150, 156, 156, 156, 158, 158, 158], "ζ = 1/4*": [-2, -2, 24, 24, 28, 44, 48, 55, 55, 76, 77, 77, 80, 81, 81, 83, 84, 84, 86, 86, 92, 96, 96, 103, 103, 105, 105, 106, 108, 111, 111, 116, 118, 118, 118, 120, 120, 121, 123, 123, 124, 124, 126, 126, 129, 129, 132, 132, 136, 137, 137, 137, 137, 140, 143, 144, 144, 148, 149, 149, 149, 151, 151, 152, 152, 155, 156, 156, 158, 162, 162, 162], "ζ = 1/2": [-5, -5, 41, 42, 42, 47, 47, 55, 73, 75, 79, 79, 79, 79, 81, 85, 85, 87, 90, 90, 90, 93, 99, 99, 100, 100, 103, 103, 104, 110, 111, 111, 113, 117, 120, 120, 121, 121, 121, 121, 124, 126, 126, 127, 127, 127, 128, 135, 136, 136, 136, 138, 138, 139, 140, 140, 141, 147, 149, 151, 151, 152, 152, 154, 154, 156, 156, 156, 158, 165, 165, 166]}}, "density_of_states": {"bin_width_cm-1": 10, "percent_of_modes": [0, 0, 1, 1, 3, 3, 2, 5, 8, 6, 10, 9, 13, 12, 9, 9, 6], "percent_imaginary": 2.7}, "mean_frequency_cm-1": null, "zero_point_energy_meV_per_atom": null, "vibrational_entropy_J_per_K_mol_atoms": null, "isochoric_heat_capacity_J_per_K_mol_atoms": null}, "structure": {"origin_choice": 2, "cell": {"a": 12.304}, "sites": [["Hf", "16c", 0, 0, 0], ["Hf", "48f", 0.4389, 0.125, 0.125], ["Rh", "32e", 0.2218, 0.2218, 0.2218]], "relaxed_in": "r²SCAN", "starting_structure": "a calculated one from the Materials Project"}, "ground_state": {"method": "r²SCAN", "program": "our DFT code", "energy_above_hull_meV_per_atom": 0, "magnetic_order": "none"}, "notes_on_the_results": {"notes": ["There are imaginary modes at 2 of the 3 wavevectors that were calculated. The lowest calculated mode is 22i cm⁻¹ at X. It has 54% of its kinetic energy on Hf and 46% on Rh. So the crystal, as calculated, would probably distort at 0 K, unless zero-point motion prevents it. Heat can make such a structure stable, which harmonic phonons can't show.", "The sums over the modes don't count as values, since they need every mode to be real. With every imaginary mode, which is 2.7% of all, taken as a real one of the same size, the sums over the zone give a mean frequency of 112 cm⁻¹, a zero-point energy of 20.7 meV per atom, and at 298 K an entropy of 43.1 and a heat capacity of 24.3 J/(K·mol of atoms)."]}, "run_times": {"this_property": ["Our DFT code, r²SCAN single point, 2 runs (24 atoms): 64 s (128 k-points) and 2.4 min (6×6×6 k-mesh) on 4 vCPUs (Intel Xeon).", "Our DFT code, r²SCAN single point, 36 runs: from 95 s (24 atoms, 128 k-points) to 14 min (48 atoms, 108 k-points) on 16 vCPUs, summing to 4.4 h.", "phonopy, phonon spectrum and thermal properties from given force constants (24 atoms): 2 s on 4 vCPUs (AMD EPYC).", "phonopy, phonon density of states from given force constants (24 atoms): 1 s on 4 vCPUs (AMD EPYC).", "phonopy, phonon dispersion from given force constants (24 atoms): 1 s on 4 vCPUs (AMD EPYC).", "Together these used 71 vCPU-hours."]}}